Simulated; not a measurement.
{"formula": "BaCO3", "space_group": "Pnma", "property": "vacancy", "of": {"defect": "C vacancy", "charge": 0}, "method": {"name": "r²SCAN supercell, relaxed in a fixed cell", "program": "dft", "known_error": "In 25 pure metals the vacancy's energy was 0.3 eV from the measured one on average and up to 1.1 eV off, and five vacancies other than O's in compounds with a gap were 0.2 to 1.1 eV too low; no alloy or metallic compound was checked, and of magnetic compounds only two oxides, whose O vacancies were 0.3 and 0.9 eV too high."}, "notes": ["Those differ slightly, which adds to the error of any difference between the runs, and can by itself fail a check.", "It is in a supercell of 80 atoms that repeats every 11.0 Å.", "In the compound the chemical potential of C is at most its element's, and wherever it is lower, the vacancy costs less by as much.", "Only the neutral defect was calculated, though in a crystal with a gap a charged one may cost less.", "The remaining notes are on the crystal's structure and ground state.", "The gap in r²SCAN is typically 20 to 30% too narrow, by our tests."], "values": {"formation_energy_with_its_atom_put_in_its_element_eV": 6.81, "the_same_with_no_atom_moved_eV": 10.19, "element_as": "graphite (space group P6_3/mmc)", "change_of_net_moment_muB": 0.0}, "structure": {"cell": {"a": 6.396, "b": 5.332, "c": 8.948}, "sites": [["Ba", "4c", 0.2458, 0.25, 0.0838], ["C", "4c", 0.0823, 0.25, 0.7441], ["O", "4c", 0.0892, 0.25, 0.6001], ["O", "8d", 0.0825, 0.0406, 0.8163]], "relaxed_in": "r²SCAN", "starting_structure": "a measured one from the Crystallography Open Database"}, "ground_state": {"method": "r²SCAN", "program": "dft", "energy_above_hull_meV_per_atom": 0, "magnetic_order": "none"}, "notes_on_the_results": {"notes": ["Relaxing moves the nearest atoms: 3 O by 0.01 to 0.85 Å inwards. The distances that shorten by 0.4 Å or more, to under 3.6 Å, are 2 O–O from 2.23 to 1.45 Å, 1 Ba–O from 4.44 to 3.41 Å, 1 C–O from 3.53 to 2.95 Å and 1 O–O from 4.17 to 3.30 Å.", "The crystal's gap in r²SCAN is 5.00 eV, and the vacancy leaves 2.0 electrons in it, about 1.5 eV above the valence band.", "A learned potential (PET-OMat) gave DFT its first guess. It also pushed the atoms around this vacancy to look for other minima, and the lowest that it reached in that way led DFT to the form that counts. Such a search can miss a still lower one. Four further starting structures for DFT had a new bond between two of the vacancy's anions, or one anion moved into the empty site. Those gave no clearly lower form. Also relaxed: the same site from a starting structure with bonded anions, 0.04 eV higher (its largest move is O's 1.07 Å, its shortest new contact is O–O at 1.45 Å and its highest filled level lies about 1.5 eV above the valence band); the same site from the undistorted crystal, 0.70 eV higher (its largest move is O's 0.83 Å, its shortest new contact is O–O at 1.33 Å and its highest filled level lies about 0.9 eV above the valence band)."]}, "run_times": {"this_property": ["The learned potential PET-OMat, relaxations of a supercell with a vacancy (79 atoms, 1 defect position): 76 s on 16 vCPUs (AMD EPYC).", "r²SCAN relaxation in a fixed cell, 9 runs (9 k-points): from 36 s (79 atoms, 7 steps) to 86 s (79 atoms, spin-polarised, 7 steps) on 16 vCPUs (AMD EPYC), summing to 8.3 min.", "r²SCAN single point, 13 runs (79 atoms): from 19 s (9 k-points) to 46 s (9 k-points, spin-polarised) on 16 vCPUs (AMD EPYC), summing to 8.1 min.", "r²SCAN single point, 2 runs (20 atoms): 8 s (36 k-points) and 12 s (64 k-points) on 4 vCPUs (AMD EPYC).", "r²SCAN single point, 2 runs (79 atoms, 9 k-points, spin-polarised): 3.2 min each on 16 vCPUs (AMD EPYC).", "r²SCAN single point (79 atoms, 9 k-points, spin-polarised): 3.5 min on 4 vCPUs (Intel Xeon).", "Together these used 6.7 vCPU-hours.", "Its runs, timed or not, include those on the perfect crystal, but not any shared ones behind its element's energy."]}}